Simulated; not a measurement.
{"formula": "MoFe2P12", "space_group": "Pbcn", "property": "point defect", "of": {"defect": "Fe vacancy"}, "method": {"name": "r²SCAN supercell at one k-point, searched from several starting structures in PBEsol, corrected for its size, and set against HSE06's band edges", "program": "VASP 6.6.1, with our DFT code for the band edges and the permittivity, and pydefect 0.10.1 for the correction"}, "notes": ["Charges from +2 to −2 were calculated, in a supercell of 120 atoms whose images lie 11.4 Å apart. There, at one mean-value k-point, away from Γ, VASP relaxed 14 defect structures with PBEsol, and then, with r²SCAN, the best at each charge that the defect held. A relaxation stops, often at its first step in the second functional, once it is predicted to gain under 4 meV more in the first or 8 meV in the second, and that gain is counted. One that runs out of steps may have up to 50 meV left. The size correction (after Kumagai and Oba) uses a static permittivity of 23 to 24 by axis, from our DFT code's perturbation theory with r²SCAN. That functional gives this crystal a direct gap of only 0.53 eV, so the permittivity is a rough one, from a coarse k-mesh that avoids the points of high symmetry.", "This method has missed carriers that trap themselves on low-spin Co in its oxides, so it may miss one on Fe here, and a level near a band edge may in truth be deeper.", "Two or more of the vacancy's holes can bond the anions around it in many ways, and the search began from few of those. In our tests on cations' vacancies a wider one lowered some states by over 1 eV, and changed the stable charges of 25 of 38, mostly by adding a positive one low in the gap. So at the charges that hold that many holes the energy may be too high, and a stable charge or a level may be missing or wrong.", "The remaining notes are on the crystal's structure and ground state.", "r²SCAN puts the magnetic metals Cr, Fe and Co too low in energy beside many of their compounds, so one that has been made can seem unstable, most of all where that element is among its competing phases."], "caution": "Some of these results are doubtful; see the notes after them.", "structure": {"cell": {"a": 13.734, "b": 5.676, "c": 11.102}, "sites": [["Mo", "4c", 0, 0.1001, 0.25], ["Fe", "8d", 0.1505, 0.3961, 0.5417], ["P", "8d", 0.0081, 0.2461, 0.6012], ["P", "8d", 0.0872, 0.4381, 0.3559], ["P", "8d", 0.0917, 0.235, 0.0609], ["P", "8d", 0.1686, 0.016, 0.8044], ["P", "8d", 0.1893, 0.3807, 0.7295], ["P", "8d", 0.2025, 0.0315, 0.5002]], "relaxed_in": "r²SCAN", "starting_structure": "a measured one from the Crystallography Open Database"}, "values": {"host_band_gap_eV": 0.64, "stable_charges": [0, -1], "further_charges_may_be_stable": true, "transition_levels": [{"charges": "0/-1", "above_valence_band_eV": 0.15, "below_conduction_band_eV": 0.49, "kind": "probably a shallow acceptor"}], "formation_energy_with_fermi_level_at_valence_band_top_eV": {"0": 3.21, "-1": 3.35, "-2": 4.17}, "formation_energy_with_fermi_level_in_mid_gap_eV": 3.03, "growth_for_these_energies": {"favours_the_defect": "most", "chemical_potentials_from_elements_at_0_K_eV": {"Fe": -1.77}, "in_equilibrium_with": ["elemental P", "solid FeP₄ from the Materials Project"]}, "opposite_growth": {"chemical_potentials_from_elements_at_0_K_eV": {"Fe": -1.15}, "in_equilibrium_with": ["solid FeP₄ from the Materials Project", "solid MoP₄ from the Materials Project", "solid MoP₂ from the Materials Project"], "adds_to_formation_energy_eV": 0.61}, "unpaired_electrons": {"0": 2, "-1": 1}}, "ground_state": {"method": "r²SCAN", "program": "our DFT code", "energy_above_hull_meV_per_atom": 3, "magnetic_order": "none"}, "notes_on_the_results": {"notes": ["Aligned by the mean electrostatic potential, HSE06's valence-band top lies 0.47 eV below r²SCAN's, and its conduction-band bottom 0.06 eV above r²SCAN's, whose gap is 0.10 eV with the supercell's settings. Unless it is said below, a deep level stays put while those edges move, so its depth changes by that edge's shift.", "At a charge of 0 the hole has a wide orbital made of the band's own states, so that hole's energy is counted from the valence-band top, and moves with it from r²SCAN to HSE06.", "At a charge of 0, with two unpaired electrons and 64% of the atoms' spin on three Fe, two Mo and three P, its 6 nearest P (at first 2.15 to 2.25 Å away) move by up to 0.2 Å outwards and 0.1 Å inwards. At a charge of −1, with one unpaired electron and 33% of the atoms' spin on one Fe and one P, its 6 nearest P (at first 2.15 to 2.25 Å away) move by up to 0.2 Å outwards and 0.1 Å inwards.", "These energies put the crystal 3 meV per atom above its competing phases of other formulas, which is within the functional's error, so it is taken as level with them, which narrows the chemical potentials' range or fixes them.", "With the Fermi level at the valence-band top, the formation energy is 3.98 eV at a charge of +2 and 3.23 eV at +1. By these runs those charges are never stable, and in a larger cell the defect may not keep them.", "The level (0/−1) is probably shallow, since nearly all of its depth is the correction for the cell's size. Each charge's spin was chosen at a k-point that splits degenerate levels, and in PBEsol unless another came close there, so a higher one may be the true one. HSE06 may make the gap of a non-magnetic compound of Fe far too wide, as it does pyrite's by over 1 eV, so levels may lie nearer one edge or both than is given. The edges' error also passes into the formation energies of charged states, and of those with a shallow or localised carrier.", "The remaining notes are on the crystal's structure and ground state.", "In r²SCAN, a gap as narrow as this crystal's is often half the real one, or less."], "on_the_method": {"known_error": "This sort of defect wasn't checked systematically, but donors' levels deeper than 0.1 eV were 0.4 eV from measured ones on average, and anion vacancies' 0.6 eV; formation energies were 0.5 eV off for Schottky and Frenkel pairs, nearly all in halides, and a like calculation of neutral oxygen vacancies was 0.8 eV off."}}, "run_times": {"this_property": ["Our DFT code, r²SCAN single point (60 atoms, 12 k-points): 29 s on 4 vCPUs (AMD EPYC).", "Our DFT code, HSE06 single point with band energies (60 atoms, 8 k-points, bands at 2 k-points): 6.2 min on 32 vCPUs (AMD EPYC).", "Our DFT code, r²SCAN single point with band energies (60 atoms, 45 k-points, bands at 4 k-points): 18 s on 16 vCPUs (AMD EPYC).", "Our DFT code, r²SCAN DFPT permittivity and Born charges with their ground state (60 atoms, 12 k-points): 30 min on 16 vCPUs (AMD EPYC).", "Our DFT code, r²SCAN DFPT Γ-point phonons with their ground state (60 atoms, 12 k-points): 11 h on 16 vCPUs (AMD EPYC).", "pydefect, finite-size charge corrections, 14 runs: 2 to 3 s each on 4 vCPUs (Intel Xeon), summing to 31 s.", "Its runs, timed or not, include those on the perfect crystal, and any on an element, but not those behind its hull of competing phases."]}}